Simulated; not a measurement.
{"formula": "SrMg2CoGa", "space_group": "P4/mmm", "property": "magnetocrystalline anisotropy and orbital moments", "method": {"name": "r²SCAN with spin–orbit coupling, in the projected form, by second variation, summed by tetrahedra", "program": "dft", "known_error": "On 20 ferromagnetic metals in our tests, given their measured structures and orders, it had the measured easy direction for 16 and the anisotropy constant within a factor of two for 10, but another order can reverse its sign. r²SCAN has no unique form for spins that can tilt. On 60 random magnets with small cells, in the DFT code but with smearing, older PAW data and coarser k-meshes, the spin–orbit part in its multicollinear form, which we trust less, differed from the projected form's by a median of 21%, and had the other sign for 6. In the projected form, second variation came within 10% of self-consistent runs for 56 of the 58 of those that had both."}, "notes": ["The anisotropy is for 0 K, and includes the dipolar energy. We haven't tested the orbital moments against measurements.", "The remaining notes are on the crystal's structure and ground state.", "r²SCAN puts the magnetic metals Cr, Fe and Co too low in energy beside many of their compounds, so one that has been made can seem unstable, most of all where that element is among its competing phases.", "r²SCAN can give a metal moments that are too large, or that the real one lacks, and can choose the wrong order."], "values": {"anisotropy_constant_MJ_per_m3": -0.18, "anisotropy_energy_meV_per_magnetic_atom": -0.13, "easy_plane_at_right_angles_to": "c", "direction_is_clear_of_the_k_point_error": true, "orbital_moments_μB": {"spins along c": {"Co": 0.051}, "spins along a": {"Co": 0.064}}}, "structure": {"cell": {"a": 4.906, "c": 4.673}, "sites": [["Sr", "1a", 0, 0, 0], ["Mg", "2e", 0, 0.5, 0.5], ["Co", "1d", 0.5, 0.5, 0.5], ["Ga", "1c", 0.5, 0.5, 0]], "relaxed_in": "r²SCAN", "starting_structure": "a calculated one from the Alexandria database"}, "ground_state": {"method": "r²SCAN", "program": "dft", "energy_above_hull_meV_per_atom": 147, "magnetic_order": "antiferromagnetic"}, "notes_on_the_results": {"notes": ["In the calculated order, spins are opposed in all of the Co–Co pairs at 4.67 Å and in all at 4.91 Å. The real crystal's pattern can be another.", "Spin–orbit coupling is added to the collinear state by second variation. In r²SCAN the spin moments within atomic spheres are Co ±1.19 μB.", "The spins lie in the plane at right angles to c. Along c they cost 0.126 meV per magnetic atom more, so K = −0.180 MJ/m³, to within about 0.002 from the k-points and how they are summed.", "In meV per magnetic atom, the energy along a less that along c is made of −0.128 from spin–orbit coupling in second variation with smearing, +0.002 from removing the smearing and +0.000 from the dipolar fields between the atoms (without a sample's shape). Half the change in each element's spin–orbit energy is Sr +0.002, Mg +0.001, Co −0.081, Ga −0.048. That splits what two elements cause together equally between them, and would add up to the first part if second order were exact.", "Orbital moments are means over a site's atoms, projected on orthogonalised (Löwdin) atomic orbitals, in second variation, and positive where parallel to the atom's spin.", "The dipolar part is summed over the spin density of the run without spin–orbit coupling. It leaves out each atom's field on itself, taking an atom to be all the points that lie nearest to it.", "In its projected form, r²SCAN sees the spin density only along the direction that is being tested, so a tilt of the spins away from that direction has no exchange field.", "The finest k-mesh has 1,728 points. The directions' energies are summed on it by tetrahedra, which have no smearing but converge more slowly with the k-mesh. The density, the spin and orbital moments and the elements' shares have a Gaussian smearing of 0.1 eV. The PAW data and the cutoff, of 561 eV, are the defaults of the DFT code."]}, "run_times": {"this_property": ["r²SCAN single point (10 atoms, 6×6×6 k-mesh, spin-polarised): 50 s on 4 vCPUs (Intel Xeon).", "NumPy and SciPy, dipolar sum over the spin density: 6 s on 4 vCPUs (Intel Xeon).", "r²SCAN single point with force-theorem magnetic anisotropy, continued from the converged state (10 atoms, 6×6×6 k-mesh, 12×12×12 k-mesh for the non-self-consistent bands, spin-polarised): 3.8 min on 4 vCPUs (Intel Xeon).", "Together these used 19 vCPU-minutes."]}}